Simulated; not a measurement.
{"formula": "ZnInGaO4", "space_group": "R3m", "property": "point defect", "of": {"defect": "interstitial Fe"}, "method": {"name": "DD-RSH-CAM supercell at one k-point, with the atoms relaxed from where r²SCAN left them after a search in PBEsol, and corrected for its size", "program": "VASP 6.6.1, with our DFT code for the band gap and the permittivities, and pydefect 0.10.1 for the correction", "known_error": "Only four levels of V to Ni in semiconductors were checked, which were 0.5 eV from measured ones on average and up to 1.2; those tests had no relaxation in the hybrid. This method failed a later check on impurities of many sorts, though it would have passed without the cases in Ge. It missed 6 of 24 measured levels, and we allowed at most a fifth. With each missed one put at a band edge, it was off by 19% of the gap on average, and a guess of mid-gap by 28%. That leaves out 82 more, which it hadn't settled or hadn't been run for. Of the 17 in hosts other than Ge it missed 3, and was off by 14%, against that guess's 25%."}, "notes": ["Charges from +4 to 0 were calculated, in a supercell of 63 atoms whose images lie 9.9 Å apart. There, at one mean-value k-point, away from Γ, VASP relaxed 48 defect structures with PBEsol, and then, with r²SCAN, the best at each charge that the defect held. A relaxation stops, often at its first step in the second functional, once it is predicted to gain under 4 meV more in the first or 8 meV in the second, and that gain is counted. One that runs out of steps may have up to 50 meV left. The size correction (after Kumagai and Oba) uses a static permittivity of 9.4 to 13.0 by axis.", "Only its likeliest places were calculated, so a lower one may have been missed. Only the nearest neighbours are listed, so longer bonds may be left out.", "The remaining notes are on the crystal's structure and ground state.", "The gap of an oxide of Zn, Cd, In or tetravalent Sn in r²SCAN is often half the real one."], "caution": "Some of these results are doubtful; see the notes after them.", "values": {"stable_charges": null, "transition_levels": null}, "structure": {"cell": {"a": 3.311, "c": 25.764}, "sites": [["Zn", "3a", 0, 0, 0], ["In", "3a", 0, 0, 0.2157], ["Ga", "3a", 0, 0, 0.4316], ["O", "3a", 0, 0, 0.0977], ["O", "3a", 0, 0, 0.3553], ["O", "3a", 0, 0, 0.5074], ["O", "3a", 0, 0, 0.9235]], "relaxed_in": "r²SCAN", "starting_structure": "a calculated one from the Materials Project"}, "ground_state": {"method": "r²SCAN", "program": "our DFT code", "energy_above_hull_meV_per_atom": 22, "magnetic_order": "none"}, "notes_on_the_results": {"notes": ["The defect's levels aren't settled, since at a charge of 0 a run didn't finish or didn't settle. The study goes on without counting those runs of the defect, so none of the numbers below is settled.", "VASP then relaxed the perfect cell and seven of the defect's structures in DD-RSH-CAM, on the same lattice. The perfect cell's atoms moved by up to 0.02 Å, which gained 0.05 eV, and the defect's structures were given the same moves beforehand. The valence-band top is the perfect cell's highest level, moved by r²SCAN's step from its k-point to the true top. The gap of 4.47 eV is DD-RSH-CAM's by our DFT code on r²SCAN's structure, plus the 0.05 eV by which relaxing widened it at the cell's k-point. DD-RSH-CAM's share of exact exchange falls from 100% at short range to 24% at long range, which is the inverse of the crystal's electronic permittivity, and is half way between at 0.3 Å.", "As the Fermi level rises through the gap, the defect's charge goes from +4 to +3, then +2, then +1, then 0. (+4/+3) lies 0.23 eV above the valence-band top and 4.24 eV below the conduction-band bottom. (+3/+2) lies 2.56 eV above the valence-band top and 1.91 eV below the conduction-band bottom. (+2/+1) lies 4.35 eV above the valence-band top and 0.12 eV below the conduction-band bottom. (+1/0) isn't settled: at a charge of 0, a state that holds its electron may be missing. It isn't known whether the defect can turn negative.", "Counting from the valence-band top, the study from r²SCAN's energies, in HSE06's gap of 3.0 eV, has (+3/+2) at 1.55 eV; (+2/+1) not settled; (+1/0) not settled. That puts (+3/+2) 1.46 eV below HSE06's conduction-band bottom.", "At a charge of +2, with four unpaired electrons and 94% of the atoms' spin on one Fe, it has 6 O at 2.01 to 2.35 Å and 3 Zn at 2.42 Å. At a charge of +1, with three unpaired electrons and 84% of the atoms' spin on one Fe, it has 4 O at 1.95 to 2.01 Å, and one In atom has moved 1.4 Å away from it. At a charge of +3, with five unpaired electrons and 88% of the atoms' spin on one Fe, it has 6 O at 1.94 to 2.22 Å. At a charge of +4, with four unpaired electrons and 76% of the atoms' spin on one Fe, it has 6 O at 1.87 to 2.23 Å.", "The defect's own relaxation in DD-RSH-CAM gained 0.86 eV at +4, 0.10 eV at +3, 0.03 eV at +2, 0.13 eV at +1 and 0.47 eV at 0.", "At a charge of +2 the defect can capture a hole from the valence-band top, which frees 2.56 eV. Its luminescence isn't settled, since its levels aren't, so these numbers are only for information. The atoms then move, by 2.0 amu^½ Å in mass-weighted distance, and give 1.27 eV to phonons, so the emission peaks at 1.29 eV. Of that relaxation, 0.42 eV is the correction for the cell's size, mostly for the ions' polarisation beyond it. The motion and its forces are only those within the cell. By the forces that set off that motion, the phonons' mean energy is 62 meV, and so the Huang–Rhys factor is 21. That makes the band 0.66 eV wide at half its height in the cold, and 0.72 eV at 300 K. The two states' parabolas cross 0.33 eV up, which is the classical barrier to capture without light. Any error in DD-RSH-CAM's gap passes into these energies.", "At a charge of 0 at least one starting structure didn't settle, or rearranged the whole cell, and is left out. Where Fe has a partly filled d or f shell, its levels are less sure, since its starting structures and spins come from semilocal functionals, and a hybrid too can misplace such a shell. That near the valence-band top, and at so high a charge, (+4/+3) may not lie in the gap at all, given the error of the correction for the cell's size.", "These further numbers aren't settled. States at a charge of +1 and 0 aren't counted, since some of the charge is in a band. If they are counted, then by DD-RSH-CAM's own states, at +4, +3, +2, +1 and 0, (+2/+1) lies 0.21 eV below the conduction-band bottom, and (+1/0) lies 1.54 eV inside the conduction band. The energy of so spread an electron depends on the cell. At its one k-point, the perfect crystal's lowest empty level lies 0.99 eV above the conduction-band bottom, and the electron gains up to 0.48 eV by exchange with itself.", "No functional gave this defect settled charges or levels, so there are none to compare.", "Across a series of dopants between the atoms in this crystal, r²SCAN, HSE06 and DD-RSH-CAM agree on the trend of the levels that all three give as values. Among 9 dopants, 10 pairs of those levels have the same charges and lie at least 5% of the gap apart in some functional, and all three put 10 of these pairs in the same order. That leaves out any level that one of them doesn't settle, on which they may agree less. On whether a dopant can turn positive, negative, both or neither anywhere in the gap, they agree for 8 of the 9 whose stable charges all three give."]}, "run_times": {"this_property": ["Our DFT code, r²SCAN DFPT permittivity and Born charges with their ground state (7 atoms, 256 k-points, further k-points of its own for the field's response): 12 s on 16 vCPUs (AMD EPYC).", "Our DFT code, RPA@r²SCAN dielectric matrix at one q-point with its ground state (7 atoms, 16 k-points, 732 empty bands, 150 eV screening cutoff): 9 s on 4 vCPUs (AMD EPYC).", "Our DFT code, DD-RSH-CAM single point (7 atoms, 121 k-points): 15 s on 16 vCPUs (AMD EPYC).", "Our DFT code, DD-RSH-CAM's screened stand-in single point with band energies (7 atoms, 121 k-points, bands at 3 k-points): 36 s on 16 vCPUs (AMD EPYC).", "Our DFT code, r²SCAN single point (7 atoms, 121 k-points): 4 s on 4 vCPUs (AMD EPYC).", "Our DFT code, HSE06 single point with band energies (7 atoms, 121 k-points, bands at 3 k-points): 31 s on 16 vCPUs (AMD EPYC).", "Our DFT code, r²SCAN single point with band energies (7 atoms, 432 k-points, bands at 4 k-points): 5 s on 4 vCPUs (AMD EPYC).", "Our DFT code, r²SCAN DFPT Γ-point phonons, permittivity and Born charges with their ground state (7 atoms, 256 k-points, further k-points of its own for the field's response): 15 s on 16 vCPUs (AMD EPYC).", "pydefect, finite-size charge corrections, 48 runs: 1 to 3 s each on 4 vCPUs, summing to 1.9 min.", "Its runs, timed or not, include those on the perfect crystal, and the semilocal search for the defect's structures."]}}